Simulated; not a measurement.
{"formula": "BaLaNiTe3", "space_group": "Cmcm", "property": "magnetic ordering temperature, exchange couplings and magnons", "method": {"name": "r²SCAN+rVV10 fit to collinear orders' energies, with a classical Monte Carlo", "program": "The DFT code and UppASD 6.0.2", "known_error": "On insulators in our tests, it came within a quarter of the measured ordering temperature for 8 of 17, and was mostly too high."}, "notes": ["The couplings are from the energies of collinear orders, with the relaxed crystal held. 14 runs were made, in cells of up to 24 atoms. The k-meshes have 24 to 81 points.", "The Curie–Weiss temperature is much rougher than an ordering temperature, and can have the wrong sign where couplings compete.", "A coupling's neighbours are the number of such pairs that an atom of its first site has, on average.", "With the same couplings, quantum spins S would have mean-field and Curie–Weiss temperatures (S + 1)/S times as large as these classical ones.", "For Cr, Mn, Fe and Ni, r²SCAN's couplings are about 1.2 to 2.2 times too strong (judging by Alaei et al., arXiv:2504.15764). Classical spins order too low, which partly hides that in the temperature.", "The values leave out spin–orbit coupling.", "The remaining notes are on the crystal's structure and ground state.", "The ground state's band edges weren't searched for again with spin–orbit coupling, so its gap with that may be too wide. The ground state's two gaps alone don't show whether spin–orbit coupling has inverted the bands.", "r²SCAN's large moments can open a gap in a chalcogenide or pnictide of Fe, Co or Ni that is really a metal, as FeSe is, though a real gap may also be over twice as wide.", "r²SCAN+rVV10 can choose the wrong magnetic order, or give one to a crystal that really has none."], "caution": "Some of these results are doubtful; see the notes after them.", "structure": {"cell": {"a": 4.559, "b": 14.32, "c": 12.037}, "sites": [["Ba", "4c", 0, 0.2546, 0.25], ["La", "4a", 0, 0, 0], ["Ni", "4c", 0, 0.5352, 0.25], ["Te", "4c", 0, 0.9389, 0.25], ["Te", "8f", 0, 0.3564, 0.5732]], "relaxed_in": "r²SCAN+rVV10", "starting_structure": "a calculated one from the Alexandria database"}, "values": {"neel_temperature_K": 12, "mean_field_temperature_K": 31, "curie_weiss_temperature_K": -10, "model_keeps_the_order": true, "magnon_bandwidth_meV": 21, "fastest_magnon_speed_km_per_s": 7.3, "mean_spins_with_what_they_induce_μB": {"Ni": 1.0}, "chief_couplings": [{"pair": "Ni–Ni", "distance_Å": 4.56, "neighbours": 2, "spins": "opposed", "J_meV": -2.65}, {"pair": "Ni–Ni", "distance_Å": 6.1, "neighbours": 2, "spins": "parallel", "J_meV": 1.3}]}, "ground_state": {"method": "r²SCAN+rVV10", "program": "dft", "energy_above_hull_meV_per_atom": 105, "magnetic_order": "antiferromagnetic"}, "notes_on_the_results": {"notes": ["They are fitted to E = −Σ J e·e over pairs of unit vectors, so a positive J favours parallel spins. There are 5 couplings, out to 8.9 Å, which take in those of longer bonds. Of the couplings, 3 are too small to tell from none, and taken as none. The fit misses the energies by 0.13 meV per spin, where those energies span 7.9 meV per spin. So large a misfit could hide weak couplings that matter, so the results are rough.", "All of one atom's couplings add up to: Ni +7.90 meV. In such a sum each counts as positive where it favours this order. In the model, parallel spins lie 5.3 meV per spin above this order, with the structure held.", "In the model this order is stable against every small turn, so no spiral, canting or other order lies lower.", "In one direction its order has next to no stiffness, since its layers or chains are hardly coupled or since couplings cancel, and a lone layer or chain of such spins never quite orders. So the Monte Carlo's figure is only an estimate: the temperature at which the order spreads across the finite sample that was simulated, or across one of its layers. Whether and where the real crystal orders would depend on its anisotropy and on quantum fluctuations, which are left out.", "The magnons are from linear spin-wave theory without anisotropy. The long waves' speed in the slowest direction couldn't be settled."]}, "run_times": {"this_property": ["r²SCAN+rVV10 single point, 14 runs (spin-polarised): from 21 s (24 atoms, 24 k-points) to 77 s (24 atoms, 40 k-points) on 16 vCPUs (Intel Xeon), summing to 8.8 min.", "UppASD, classical Heisenberg Monte Carlo temperature scan with the model's ground state and spin waves (4 spins and 8 couplings per cell, supercells of some thousands of spins): 26 s on 16 vCPUs (AMD EPYC).", "Together these used 2.5 vCPU-hours."]}}